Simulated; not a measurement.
{"formula": "Mg3NiGa3", "space_group": "C2/m", "property": "optical response and colour of a metal", "method": {"name": "r²SCAN", "program": "dft", "known_error": "In our tests on 21 metals, its reflectance near 633 nm missed the measured one by 4 percentage points in the median, but by 19 to 28 in copper, TiN and AuAl₂, and in an earlier test by 38 in VN."}, "notes": ["The spectrum is that of independent particles, without local fields or spin–orbit coupling. The free electrons' damping isn't calculated, but taken as 0.1 eV. The transitions between bands are smeared by 0.1 eV, and their lifetimes, which would smooth peaks and dips, are left out.", "A reflectance is a flat surface's at normal incidence, and the colour is that of its mirror reflection in daylight. They and ε are means over polarisations. The film is free-standing and has that mean ε, and the sunlight is AM1.5G. The sphere is far smaller than the wavelength, and a value for a range is a mean over photon energy. The dip is the lowest clear local minimum from 390 to 750 nm, and its place is only rough.", "The lowest plasmon is taken as the first energy at which ε₁ rises through zero with an ε₂ under 2, or under 5 if that zero is sharp. The strongest peak of energy loss can lie far higher. Over 8 eV ε₁ often grazes zero, so the plasmon can be many eV wide, and another zero could have counted. Its energy hasn't been tested against measurement."], "structure": {"cell": {"a": 9.661, "b": 4.042, "c": 13.499, "beta": 108.68}, "sites": [["Mg", "4i", 0.0239, 0, 0.3846], ["Mg", "4i", 0.1029, 0, 0.9172], ["Mg", "4i", 0.2461, 0, 0.2394], ["Ni", "4i", 0.2606, 0, 0.6065], ["Ga", "4i", 0.353, 0, 0.4599], ["Ga", "4i", 0.3856, 0, 0.9215], ["Ga", "4i", 0.4654, 0, 0.7603]], "relaxed_in": "r²SCAN", "starting_structure": "a calculated one from the Alexandria database"}, "values": {"unscreened_plasma_energy_of_free_electrons_eV": 5.69, "least_unscreened_plasma_energy_over_polarisations_eV": 4.38, "polarisation_of_plasmon_and_onset": "in the direction in which the crystal conducts best", "lowest_plasmon_eV": 13.6, "interband_onset_eV": null, "reflectance_percent": {"450 nm": 61, "550 nm": 52, "633 nm": 60, "650 nm": 62}, "permittivity_at_633_nm": {"ε1": -5.7, "ε2": 17}, "dip_in_reflectance": {"wavelength_nm": 540, "reflectance_percent": 52}, "interband_ε2": {"0.5 eV": 73, "0.75 eV": 35, "1 eV": 29, "1.25 eV": 28, "1.5 eV": 21, "2 eV": 16, "3 eV": 18, "5 eV": 4.4}, "plasmonic_quality_−ε1/ε2_at_633_nm": 0.34, "colour_CIELAB": {"L*": 79, "a*": 6, "b*": -6, "C*": 8}, "sunlight_absorbed_by_an_opaque_piece_percent": 32, "daylight_through_a_10_nm_film_percent": 24, "width_of_hyperbolic_range_eV": 0.0, "absorption_of_a_small_sphere_in_water_um2_per_um3": {"400 to 700 nm": 13, "700 to 1350 nm": 4.3}, "mean_interband_ε2_from_800_to_2500_nm": 33}, "ground_state": {"method": "r²SCAN", "program": "dft", "energy_above_hull_meV_per_atom": 33, "magnetic_order": "none"}, "notes_on_the_results": {"notes": ["The free electrons' plasma energy is 5.69 eV (6.9 along b, 5.5 nearly perpendicular to the ab plane and 4.4 at 5° from a). The plasmon is given for light polarised in the direction in which the crystal conducts best. With the transitions between bands, the lowest plasmon lies at 13.60 eV, where that polarisation's ε₁ rises through zero and ε₂, with the free electrons' part, is 0.28.", "Up to 8 eV, the mean ε₂ of the transitions between bands has a local peak of 23 at 2.5 eV. For light polarised in the direction in which the crystal conducts best, the ε₂ of the transitions between bands is already over 1 at 0.3 eV, the lowest energy that is looked at, so no onset is given. A clear window, in which it stays under 1 just above the plasmon, is looked for only where the plasmon lies under 5 eV.", "At 633 nm, by axis, ε is −8.8 + 12i along b, −8.5 + 18i at 37° from c and 0.36 + 21i at 19° from a. Depending on the polarisation, the reflectance runs from 54 to 64%, a contrast of 10 points.", "Between 0.5 and 5 eV, a small sphere of it in water absorbs with its most prominent peak at 2.19 eV, where its cross-section for each volume is 15 μm² per μm³ and ε is −4.4 + 11i for the polarisation that absorbs most. By 5 eV that cross-section has risen further, to 104. The sphere's plasmon needs ε₁ near −3.5 and a small ε₂.", "From 1.93 eV to 2.49 eV, ε₁ is negative for one polarisation and positive for another, and that is the widest of several such stretches. But to count as hyperbolic it has to be larger in size than ε₂ in both, and no such range is 0.05 eV wide. Within that stretch it comes nearest at 2.23 eV, where ε is −3.4 + 11i along b and 6.3 + 20i at 4° from a."]}, "run_times": {"this_property": ["r²SCAN single point with independent-particle optics (14 atoms, 288 k-points, 144-point k-mesh for the optics, 174 bands, k·p interpolation between the k-points): 65 s on 16 vCPUs (AMD EPYC)."]}}